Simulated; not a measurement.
{"formula": "SnSb3As", "space_group": "Cc", "property": "relaxed structure and formation energy", "method": {"name": "r²SCAN+rVV10", "program": "dft"}, "notes": ["A learned potential took the relaxation's first steps, and DFT finished it. No distortion of lower symmetry was looked for, except any that an order of spins or orbitals brings, so the crystal may be unstable against one.", "The values with spin–orbit coupling rest on a further run, with no atom moved. All the others leave it out.", "The hull is built from a list of measured and predicted phases of these elements, in the same method. Most of those were relaxed by a learned potential and then loosely by DFT, which in a few left the potential's cell as it was.", "A label such as Sb1 counts that element's sites, in the structure's order.", "Our list of phases has no other structure of this formula, so none was compared."], "caution": "Some of these results are doubtful; see the notes after them.", "structure": {"cell": {"a": 11.936, "b": 6.609, "c": 7.99, "beta": 100.74}, "sites": [["Sn", "4a", 0, 0.0798, 0], ["Sb", "4a", 0.0316, 0.3911, 0.2544], ["Sb", "4a", 0.2206, 0.3428, 0.7385], ["Sb", "4a", 0.3624, 0.3245, 0.1723], ["As", "4a", 0.1785, 0.1403, 0.4455]], "relaxed_in": "r²SCAN+rVV10", "before_relaxation": {"source": "a calculated one from the Alexandria database", "space_group": "Cc", "cell": {"a": 12.18, "b": 6.63, "c": 8.069, "beta": 100.77}, "sites": [["Sn", "4a", 0, 0.0792, 0], ["Sb", "4a", 0.0337, 0.3948, 0.2557], ["Sb", "4a", 0.223, 0.3407, 0.74], ["Sb", "4a", 0.3624, 0.321, 0.1722], ["As", "4a", 0.179, 0.1388, 0.4439]]}}, "values": {"formation_energy_eV_per_atom": 0.048, "energy_above_hull_meV_per_atom": 86, "cohesive_energy_eV_per_atom": 2.93, "band_gap_eV": 0.35, "gap_is_direct": false, "least_direct_gap_eV": 0.64, "density_g_per_cm3": 5.99, "volume_Å3_per_atom": 30.96, "magnetic_order": "none", "formation_energy_with_spin_orbit_eV_per_atom": 0.05, "band_gap_with_spin_orbit_eV": 0.32, "least_direct_gap_with_spin_orbit_eV": 0.63, "dimensions_of_bonding": 3, "is_polar": true, "nearest_neighbours_Å": {"Sb–As": 2.66, "Sn–As": 2.68, "Sn–Sb": 2.87}, "neighbours": {"Sn": "1 As at 2.68 Å and 3 Sb (1 at 2.87, 1 at 2.88 and 1 at 2.89 Å) [SnAsSb₃, with angles of 95 to 120°; 1 more As at 3.81 Å]", "Sb1": "1 As at 2.67 Å, 1 Sn at 2.87 Å and 1 Sb at 2.88 Å", "Sb2": "1 As at 2.66 Å and 2 Sb at 2.88 Å [1 more As at 3.67 Å]", "Sb3": "2 Sn at 2.88 and 2.89 Å and 1 Sb at 2.88 Å", "As": "2 Sb at 2.66 and 2.67 Å and 1 Sn at 2.68 Å [AsSb₂Sn trigonal pyramid]"}, "lowest_mixture_of_other_formulas": [{"formula": "Sb", "share_of_atoms": 0.6}, {"formula": "SnAs", "space_group": "I4mm", "share_of_atoms": 0.4, "formation_energy_eV_per_atom": -0.094, "structure_is_by_analogy": true}], "energy_above_that_mixture_meV_per_atom": 86}, "notes_on_the_results": {"notes": ["With a gap as narrow as this crystal's, r²SCAN+rVV10 can put the wrong valley lowest, as it does in Ge.", "The formation energy is relative to grey Sn, rhombohedral Sb and grey As.", "No moments survive from a start with parallel spins.", "The band gap is indirect, from a point near k = (0.02, 0, −0.13) to the zone-boundary point k = (1, 0, 0). The least direct gap lies at the zone-boundary point k = (1, 0, 0). Here k is in the reciprocal axes of the conventional cell.", "In r²SCAN+rVV10, a gap as narrow as this crystal's is often half the real one, or less."], "on_the_method": {"known_error": "On compounds with a large volume per atom in our tests, it missed measured formation enthalpies by 0.06 eV per atom and volumes by 1.7% on average. Its competing phases and elements may have used any of our builds. Put on one zero, their energies agreed within 0.13 meV per atom in nine of ten, but about one magnetic run in fifty ended in another state."}}, "run_times": {"relaxation_and_ground_state": ["The learned potential PET-MAD, first guess at the structure, which DFT may not use (10 atoms): 27 s on 4 vCPUs (AMD EPYC).", "r²SCAN+rVV10 single point, 5 runs (10 atoms): from 10 s (48 k-points, light settings) to 31 s (120 k-points) on 4 vCPUs (AMD EPYC), summing to 92 s.", "r²SCAN+rVV10 relaxation (10 atoms, 72 k-points, 9 steps): 18 s on 16 vCPUs (AMD EPYC).", "r²SCAN+rVV10 single point with band energies (10 atoms, 72 k-points, bands at 114 k-points): 18 s on 16 vCPUs (AMD EPYC).", "r²SCAN+rVV10 single point with band energies, 2 runs (10 atoms, 72 k-points): 20 s (bands at 10 k-points) and 21 s (bands at 11 k-points) on 4 vCPUs (AMD EPYC).", "r²SCAN+rVV10+SOC single point with band energies (10 atoms, 48 k-points, bands at 12 k-points): 22 s on 16 vCPUs (AMD EPYC).", "Together these used 26 vCPU-minutes."]}}